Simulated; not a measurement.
{"material": "I4/mcm Ni₂B(101) on Fm-3m Au(111)", "family": "joints between two conductors", "design": {"substrate": "Au", "film": "Ni2B", "fit": 1}, "method": "One abrupt interface between two stoichiometric slabs in vacuum, at 0 K, with the film strained to the substrate. Indices are on the axes of each space group's standard setting. Each crystal was relaxed beforehand in r²SCAN+rVV10 in VASP. The learned potential PET-MAD ranked its faces and endings, and with D3 chose the arrangement, and but for magnetic metals and some other magnets set the film's thinning and inner displacements and each slab's far face, which DFT holds as they are. r²SCAN+rVV10 in our DFT code (PAW, 480 eV, dipole correction) relaxed up to 6 Å on each side of the interface, and the same atoms of each slab alone, for up to three pairs of endings. The values are those of the pair with the highest work of separation less the cost of its two cuts, which is the potential's less what the bare slabs gain in DFT.", "check_against_measurements": {"summary": "The works were compared with published values for 30 pairs. The 6 pairs of solid elements, whose values rest on estimated surface energies, were 0.27 J/m² off (root mean square), but the 24 of a metal on a carbide, nitride or boride, mostly measured as liquid drops and then raised by 28% (the median by which the solid metals' calculated surface energies exceed their liquids' measured surface tensions), were 1.3 J/m² too high on average, and their differences hardly beat predicting none (1.15 against 1.26 J/m²). The work functions of 41 faces, nearly all of elements, were 0.31 eV off, and 0.11 eV too low on average. Works between other compounds, and the distance, are unchecked. About a fifth of the library was added after this comparison: most of its magnets, ordered alloys and semimetals, every crystal of over 24 atoms, and those with Pr, Nd or a noble gas.", "properties": {"work of separation": {"bar": "missed, with an error in a change of 1.18 J/m², against a bar of 0.45 and 1.44 for predicting no change", "least_change_taken_as_resolved": "1.45 J/m²"}, "contact potential": {"bar": "missed, with an error in a change of 0.41 eV, against a bar of 0.30 and 0.82 for predicting no change", "least_change_taken_as_resolved": "0.45 eV"}}}, "warnings": ["Nothing tests how far the two crystals would react in time, or whether this interface could be grown. Other faces, endings or oxygen contents can give very different values."], "substrate": {"formula": "Au", "space_group": "Fm-3m", "lattice_lengths_A": [4.112, 4.112, 4.112], "face": "(111)", "cells_in_the_ending": 1, "outer_planes_before_relaxing": "Au, Au at 2.4 Å", "bare_work_function_eV": 5.24}, "film": {"formula": "Ni2B", "space_group": "I4/mcm", "lattice_lengths_A": [4.922, 4.922, 4.195], "face": "(101)", "cells_in_the_ending": 1, "outer_planes_before_relaxing": "NiB, Ni at 0.5 Å, NiB at 1.7 Å, Ni at 2.1 Å", "on_the_relaxed_bare_face": "each element's outermost atom lies at a depth of 0.0 Å for Ni and 0.3 Å for B", "note": "The lattice lengths are the unstrained crystal's, and the bare levels the strained film's.", "bare_work_function_eV": 4.92}, "fit": "3 cells of Ni₂B(101) on 7 of Au(111), with [010] along [1-21], in 51.2 Å² and 98 atoms; the film is strained by +4.9% and +2.3% in the plane and −2.9% along its normal", "values": {"work_of_separation_J_per_m2": 3.04, "shortest_distance_across_A": 2.19, "contact_potential_eV": -0.32}, "standard_errors": {}, "definitions": {"work_of_separation_J_per_m2": "The energy to part the interface into two relaxed slabs, with the film still strained.", "shortest_distance_across_A": "The shortest distance between an atom of the substrate and one of the film.", "contact_potential_eV": "The film's work function less the substrate's, on the bare faces that join."}, "search": ["the learned potential PET-MAD, with D3's dispersion, relaxed 32 placings, and has a work of separation of 3.00 J/m² for this one", "Ni₂B ends, before relaxing and in one cell of its face, in NiB, Ni at 0.5 Å, NiB at 1.7 Å, Ni at 2.1 Å"], "other_endings": [], "bonding": "shortest distance across 2.19 Å (B–Au, the film's atom first); contacts within 1.17 times their covalent radii and 0.7 Å of both atoms' shortest: B–Au 7.8 per nm² at 2.19–2.49 Å, Ni–Au 37.1 per nm² at 2.49–2.84 Å", "structure": {"cell_A": [[0.0, 5.036, 0.0], [-10.176, -2.518, 0.0], [0.0, 0.0, 34.56]], "symbols": "Au Au Au Au Au Au Au Au Au Au Au Au Au Au Au Au Au Au Au Au Au Au Au Au Au Au Au Au Au Au Au Au Au Au Au Ni B Ni Ni B Ni Ni B Ni Ni B Ni Ni B Ni Ni B Ni Ni B Ni Ni B Ni Ni B Ni Ni B Ni Ni B Ni Ni B Ni Ni B Ni Ni B Ni Ni B Ni Ni B Ni Ni B Ni Ni B Ni Ni B Ni Ni B Ni Ni B Ni", "substrate_atoms": 35, "positions_from_the_learned_potential_A": [[-8.72, 1.68, 6.72], [-8.72, -0.0, 9.15], [-7.27, 0.84, 11.52], [-8.69, 1.66, 13.86], [-8.7, 0.07, 16.39], [-5.81, 1.68, 6.72], [-5.81, -0.0, 9.15], [-4.36, 0.84, 11.52], [-5.79, 1.67, 14.04], [-5.68, -0.29, 16.26], [-7.27, -0.84, 6.72], [-7.27, 2.51, 9.15], [-5.81, 3.36, 11.52], [-7.27, -0.84, 13.91], [-7.45, 2.61, 16.29], [-2.91, 1.68, 6.72], [-2.91, -0.0, 9.15], [-1.45, 0.84, 11.52], [-2.93, 1.72, 13.9], [-2.85, 0.08, 16.13], [-4.36, -0.84, 6.72], [-4.36, 2.51, 9.15], [-2.91, 3.36, 11.52], [-4.37, -0.87, 13.88], [-4.66, 2.17, 16.81], [-10.17, -0.84, 6.72], [-10.18, 2.51, 9.15], [-8.72, -1.68, 11.52], [-0.01, 1.71, 13.94], [-0.07, 4.97, 16.12], [-1.45, 4.19, 6.72], [-1.45, 2.51, 9.15], [0.0, 3.36, 11.52], [-1.46, 4.17, 13.83], [-1.56, 2.56, 16.39], [-1.34, 3.72, 27.84], [-10.06, -2.24, 27.59], [-1.93, 1.24, 27.44], [-10.04, -0.53, 26.45], [-8.64, 2.83, 26.15], [-0.45, 4.5, 25.82], [-1.81, 1.15, 24.84], [-3.8, 0.28, 24.6], [-9.19, -1.36, 24.33], [-0.35, 4.49, 23.31], [-2.34, 0.31, 23.04], [-0.95, 1.97, 22.77], [-9.07, -1.36, 21.76], [-0.91, 0.29, 21.52], [-2.9, 1.15, 21.22], [-0.84, 1.99, 20.29], [-9.6, -2.18, 19.91], [-1.42, 4.56, 19.68], [-2.76, 1.23, 18.59], [-8.19, 2.82, 18.48], [-10.13, -1.25, 18.23], [-4.74, 1.2, 27.84], [-3.28, 2.79, 27.59], [-5.32, -1.28, 27.44], [-3.25, -0.53, 26.45], [-1.86, 2.83, 26.15], [-3.85, 1.98, 25.82], [-5.2, 3.66, 24.84], [-7.19, 2.79, 24.6], [-2.41, 3.68, 24.33], [-3.74, 1.97, 23.31], [-5.74, 2.83, 23.04], [-4.34, -0.55, 22.77], [-2.3, 3.67, 21.76], [-4.29, 2.79, 21.49], [-6.29, -1.37, 21.23], [-4.24, -0.56, 20.24], [-2.81, 2.83, 19.93], [-4.84, 1.95, 19.64], [-6.21, -1.38, 18.64], [-1.37, 2.85, 18.55], [-3.29, 3.76, 18.22], [-8.13, -1.32, 27.84], [-6.67, 0.28, 27.59], [-8.71, 1.24, 27.44], [-6.64, 1.99, 26.45], [-5.25, 0.31, 26.15], [-7.24, -0.54, 25.82], [-8.59, 1.15, 24.84], [-0.41, 2.79, 24.6], [-5.8, 1.16, 24.33], [-7.13, -0.55, 23.31], [-9.13, 0.31, 23.04], [-7.73, 1.97, 22.77], [-5.68, 1.15, 21.75], [-7.69, 0.28, 21.5], [-9.66, 1.18, 21.22], [-7.62, 1.98, 20.23], [-6.22, 0.28, 19.93], [-8.23, -0.5, 19.67], [-9.57, 1.26, 18.59], [-4.82, 0.24, 18.45], [-6.81, 1.06, 18.21]], "relaxed_positions_A": [[-8.72, 1.68, 6.72], [-8.72, -0.0, 9.15], [-7.27, 0.84, 11.52], [-8.67, 1.67, 13.85], [-8.73, 0.09, 16.36], [-5.81, 1.68, 6.72], [-5.81, -0.0, 9.15], [-4.36, 0.84, 11.52], [-5.79, 1.68, 14.07], [-5.67, -0.35, 16.24], [-7.27, -0.84, 6.72], [-7.27, 2.51, 9.15], [-5.81, 3.36, 11.52], [-7.28, -0.83, 13.9], [-7.52, 2.64, 16.32], [-2.91, 1.68, 6.72], [-2.91, -0.0, 9.15], [-1.45, 0.84, 11.52], [-2.93, 1.73, 13.88], [-2.87, 0.08, 16.09], [-4.36, -0.84, 6.72], [-4.36, 2.51, 9.15], [-2.91, 3.36, 11.52], [-4.38, -0.87, 13.85], [-4.69, 2.12, 16.82], [-10.17, -0.84, 6.72], [-10.18, 2.51, 9.15], [-8.72, -1.68, 11.52], [-0.01, 1.72, 13.93], [-0.1, 4.96, 16.09], [-1.45, 4.19, 6.72], [-1.45, 2.51, 9.15], [0.0, 3.36, 11.52], [-1.48, 4.18, 13.81], [-1.58, 2.56, 16.38], [-1.32, 3.72, 27.82], [-10.04, -2.24, 27.56], [-1.9, 1.25, 27.42], [-10.01, -0.52, 26.43], [-8.62, 2.83, 26.13], [-0.43, 4.51, 25.8], [-1.78, 1.15, 24.82], [-3.78, 0.28, 24.57], [-9.17, -1.36, 24.31], [-0.33, 4.49, 23.29], [-2.32, 0.32, 23.02], [-0.93, 1.97, 22.75], [-9.05, -1.36, 21.74], [-0.88, 0.29, 21.5], [-2.87, 1.15, 21.2], [-0.81, 1.98, 20.25], [-9.59, -2.19, 19.89], [-1.42, 4.56, 19.66], [-2.77, 1.22, 18.57], [-8.19, 2.82, 18.49], [-10.12, -1.26, 18.19], [-4.71, 1.2, 27.82], [-3.26, 2.8, 27.56], [-5.29, -1.27, 27.42], [-3.23, -0.52, 26.43], [-1.84, 2.83, 26.13], [-3.82, 1.99, 25.8], [-5.17, 3.67, 24.82], [-7.17, 2.8, 24.57], [-2.38, 3.68, 24.31], [-3.72, 1.97, 23.29], [-5.71, 2.84, 23.02], [-4.32, -0.55, 22.75], [-2.28, 3.67, 21.73], [-4.27, 2.8, 21.46], [-6.26, -1.37, 21.21], [-4.21, -0.55, 20.2], [-2.81, 2.82, 19.91], [-4.83, 1.96, 19.63], [-6.21, -1.38, 18.63], [-1.39, 2.84, 18.55], [-3.29, 3.74, 18.17], [-8.11, -1.31, 27.82], [-6.65, 0.28, 27.56], [-8.69, 1.25, 27.42], [-6.62, 2.0, 26.43], [-5.23, 0.32, 26.13], [-7.22, -0.53, 25.8], [-8.57, 1.15, 24.82], [-0.39, 2.8, 24.57], [-5.77, 1.16, 24.31], [-7.11, -0.55, 23.29], [-9.1, 0.32, 23.02], [-7.71, 1.97, 22.75], [-5.66, 1.15, 21.73], [-7.66, 0.29, 21.48], [-9.64, 1.18, 21.2], [-7.59, 1.97, 20.21], [-6.21, 0.27, 19.91], [-8.23, -0.5, 19.65], [-9.57, 1.27, 18.56], [-4.83, 0.25, 18.44], [-6.82, 1.04, 18.17]], "largest_force_eV_per_A": 0.015}, "run_times": ["structure search with the learned potential PET-MAD and D3 (98 atoms): 109 s on 16 vCPUs (AMD EPYC).", "r²SCAN+rVV10 relaxation of a slab in our DFT code, 3 runs (35 to 98 atoms): 39 to 239 s each on 16 vCPUs (AMD EPYC, Intel Xeon).", "r²SCAN+rVV10 single point of a slab in our DFT code, 3 runs (35 to 98 atoms): 43 to 359 s each on 16 vCPUs (AMD EPYC)."]}